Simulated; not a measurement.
{"formula": "Li6Pt2Cu", "space_group": "R-3m", "property": "relaxed structure and formation energy", "method": {"name": "r²SCAN", "program": "our DFT code", "known_error": "On alloys and other crystals with few anions or none in our tests, it missed measured formation enthalpies by 0.05 eV per atom and volumes by 1.5% on average. Its competing phases and elements may have used any of our builds. Put on one zero, their energies agreed within 0.13 meV per atom in nine of ten, but about one magnetic run in fifty ended in another state."}, "notes": ["A learned potential took the relaxation's first steps, and DFT finished it. No distortion of lower symmetry was looked for, except any that an order of spins or orbitals brings, so the crystal may be unstable against one.", "The values with spin–orbit coupling rest on a further run, with no atom moved. All the others leave it out. In our tests on six compounds, our DFT code and VASP differed by 0.01 eV per atom on average in the coupling's effect on the formation energy.", "The hull is built from a list of measured and predicted phases of these elements, in the same method. Most of those were relaxed by a learned potential and then loosely by DFT, which in a few left the potential's cell as it was.", "In our tests the cohesive energies of 22 transition metals missed by 0.4 eV per atom on average, and a compound carries its elements' errors in proportion.", "The states at the Fermi level are averaged over about 0.1 eV.", "The formation energy is relative to bcc Li, fcc Pt and fcc Cu.", "Our list of phases has no other structure of this formula, so none was compared."], "values": {"formation_energy_eV_per_atom": -0.391, "energy_above_hull_meV_per_atom": 0, "cohesive_energy_eV_per_atom": 3.14, "band_gap_eV": 0.0, "states_at_fermi_level_per_eV_per_atom": 0.26, "unenhanced_sommerfeld_coefficient_mJ_per_K2_per_mol_of_atoms": 0.61, "density_g_per_cm3": 6.88, "volume_Å3_per_atom": 13.29, "magnetic_order": "none", "formation_energy_with_spin_orbit_eV_per_atom": -0.375, "band_gap_with_spin_orbit_eV": 0.0, "states_at_fermi_level_with_spin_orbit_per_eV_per_atom": 0.26, "dimensions_of_bonding": 3, "is_polar": false, "nearest_neighbours_Å": {"Li–Li": 2.43, "Pt–Cu": 2.52}, "neighbours": {"Li": "5 Li (2 at 2.43, 1 at 2.47 and 2 at 2.58 Å), 4 Pt (2 at 2.74 and 2 at 2.78 Å) and 2 Cu at 2.77 Å", "Pt": "1 Cu at 2.52 Å, 1 Pt at 2.70 Å and 12 Li (6 at 2.74 and 6 at 2.78 Å)", "Cu": "2 Pt at 2.52 Å and 12 Li at 2.77 Å"}, "lowest_mixture_of_other_formulas": [{"formula": "Li15Pt4", "space_group": "I-43d", "share_of_atoms": 0.452, "formation_energy_eV_per_atom": -0.379, "structure_is_by_analogy": true}, {"formula": "Li2Pt", "space_group": "P6/mmm", "share_of_atoms": 0.381, "formation_energy_eV_per_atom": -0.557, "structure_is_from": "the Materials Project"}, {"formula": "LiCu2", "space_group": "Fd-3m", "share_of_atoms": 0.167, "formation_energy_eV_per_atom": -0.039, "structure_is_from": "Alexandria"}], "energy_above_that_mixture_meV_per_atom": -1}, "structure": {"cell": {"a": 7.317, "c": 7.738}, "sites": [["Li", "18f", 0.3315, 0, 0], ["Pt", "6c", 0, 0, 0.1743], ["Cu", "3b", 0, 0, 0.5]], "relaxed_in": "r²SCAN", "before_relaxation": {"source": "a calculated one from the Alexandria database", "space_group": "R-3m", "cell": {"a": 7.358, "c": 7.841}, "sites": [["Li", "18f", 0.3312, 0, 0], ["Pt", "6c", 0, 0, 0.1741], ["Cu", "3b", 0, 0, 0.5]]}}, "notes_on_the_results": {"notes": ["The relaxed crystal is itself among the listed phases, one from Alexandria.", "No lower state came from starting with parallel spins."]}, "run_times": {"relaxation_and_ground_state": ["The learned potential PET-MAD, first guess at the structure, which DFT may not use (9 atoms): 16 s on 4 vCPUs (AMD EPYC).", "Our DFT code, r²SCAN single point, 5 runs (9 atoms): from 4 s (7×7×7 k-mesh, light settings) to 12 s (7×7×7 k-mesh, spin-polarised, light settings) on 4 vCPUs (Intel Xeon 6975P-C), summing to 44 s.", "Our DFT code, r²SCAN relaxation (9 atoms, 325 k-points, 6 steps): 8 s on 4 vCPUs (AMD EPYC 9R45).", "Our DFT code, r²SCAN single point with band energies (9 atoms, 500 k-points, bands at 226 k-points): 12 s on 16 vCPUs (Intel Xeon).", "Our DFT code, r²SCAN single point with density of states (9 atoms, 160 k-points, 1,280-point k-mesh for the density of states): 18 s on 4 vCPUs (Intel Xeon Platinum 8488C).", "Our DFT code, r²SCAN+SOC single point with density of states (9 atoms, 160 k-points, 1,280-point k-mesh for the density of states): 28 s on 4 vCPUs (Intel Xeon 6975P-C).", "Together these used 11 vCPU-minutes."]}}